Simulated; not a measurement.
{"material": "K(110) on B-ended HfB₂(0001) (aluminium diboride structure)", "family": "metal films on borides", "design": {"metal": "K(110)", "substrate": "HfB2(0001):B"}, "interface": "K(110) on B-ended HfB₂(0001) (aluminium diboride structure)", "metal_structure": "bcc", "model": "A clean film on a clean face, at 0 K. It is strained to a common cell with at least six of its atoms to a layer, and never to a smaller one or a multiple of that, even where the two lattices match, so it usually meets the face at many different sites. The work of adhesion is the work to part them, or twice the metal's surface energy if that is less. The contact angle follows from it by the Young–Dupré equation.", "method": "r²SCAN+rVV10 with PAW at 450 eV, in the DFT code. The learned potential PET-MAD searched for the face's reconstruction and the film's placing, and DFT relaxed the lowest that it found, with the ceramic's lower half held and the film's outer layers rigid. There is no dipole correction. Each material's crystal and surface energy, and an insulator's band edges, were calculated once beforehand, and aren't among this design's timed runs.", "check_against_measurements": {"summary": "The work of adhesion was compared with published wetting, mostly read at second hand (Samsonov 1973, Passerone 2006 and 2007, and others). Nearly all is of liquid drops, whose works were divided by 0.78, the median ratio of the liquids' measured tensions to the calculated surface energies. On 18 pairs, changes were 1.21 J/m² off, against 1.36 for predicting none. All 18 were calculated to wet fully, though 13 were measured at over 90°, perhaps on oxidised faces. Each value is then twice the metal's surface energy, whatever the substrate. With one disputed pair, Cu on TiB₂, the method is no better than predicting no change. The height is unchecked. Those pairs are all on TiB₂, ZrB₂ and HfB₂, so the other borides are unchecked, as are films of Sb, Bi and compounds.", "properties": {"work of adhesion": {"bar": "missed, with an error in a change of 1.21 J/m² where at most 0.45 was allowed, and 55% of signs right where 80% were needed", "least_change_taken_as_resolved": "1.3 J/m²"}}}, "known_limit": "The work to part is the strained film's, while the metal's surface energy is the unstrained one. The contact angle, the cap on the work of adhesion and any interface energy therefore mix the two, and may be biased where the strain changes the film's area by over 5%, as it does in this cell. The size of that bias wasn't calculated.", "caution": "Some of these results are doubtful; see the notes after them.", "work_of_adhesion_J_per_m2": 0.26, "work_to_part_J_per_m2": 1.95, "work_to_part_before_sides_relax_J_per_m2": 2.05, "work_to_part_by_PET_MAD_J_per_m2": 1.5, "given_back_as_sides_relax_J_per_m2": {"film": 0.07, "ceramic": 0.03}, "contact_angle_degrees": 0, "metal_surface_energy_J_per_m2": 0.13, "ceramic_surface_energy_mean_of_both_faces_J_per_m2": 4.41, "first_layer_above_highest_ceramic_atom_angstrom": 2.41, "first_layer_to_nearest_ceramic_atom": {"K–Hf": {"least_angstrom": 4.11, "mean_angstrom": 4.15, "film_atoms": 6, "film_atoms_near_the_least": 6, "near_means_within_angstrom": 0.35}, "K–B": {"least_angstrom": 2.85, "mean_angstrom": 2.87, "film_atoms": 6, "film_atoms_near_the_least": 6, "near_means_within_angstrom": 0.35}}, "in_the_top_angstrom_of_a_cell_of_the_bare_face": "2 B", "area_angstrom2": 110.5, "film_principal_strains": [-0.0043, -0.0696], "angle_as_laid_between_film_shortest_in_plane_bond_and_face_shortest_repeat_degrees": 12.2, "k_mesh": [3, 2, 1], "structure_relaxed_by_PET_MAD": {"cell_angstrom": [[-1.566, 8.138, 0.0], [-12.529, -5.425, 0.0], [0.0, 0.0, 33.689]], "elements": ["Hf", "Hf", "Hf", "Hf", "Hf", "Hf", "Hf", "Hf", "Hf", "Hf", "Hf", "Hf", "Hf", "B", "B", "B", "B", "B", "B", "B", "B", "B", "B", "B", "B", "B", "B", "B", "B", "B", "B", "B", "B", "B", "B", "B", "B", "B", "B", "Hf", "Hf", "Hf", "Hf", "Hf", "Hf", "Hf", "Hf", "Hf", "Hf", "Hf", "Hf", "Hf", "B", "B", "B", "B", "B", "B", "B", "B", "B", "B", "B", "B", "B", "B", "B", "B", "B", "B", "B", "B", "B", "B", "B", "B", "B", "B", "Hf", "Hf", "Hf", "Hf", "Hf", "Hf", "Hf", "Hf", "Hf", "Hf", "Hf", "Hf", "Hf", "B", "B", "B", "B", "B", "B", "B", "B", "B", "B", "B", "B", "B", "B", "B", "B", "B", "B", "B", "B", "B", "B", "B", "B", "B", "B", "K", "K", "K", "K", "K", "K", "K", "K", "K", "K", "K", "K", "K", "K", "K", "K", "K", "K", "K", "K", "K", "K", "K", "K"], "positions_angstrom": [[-10.963, -2.713, 5.5], [-12.529, 0.0, 5.5], [-7.831, -2.713, 5.5], [-9.397, 0.0, 5.5], [-10.963, 2.713, 5.5], [-6.264, 0.0, 5.5], [-7.831, 2.713, 5.5], [-3.132, 0.0, 5.5], [-4.698, 2.713, 5.5], [-6.264, 5.426, 5.5], [-12.529, -5.425, 5.5], [-1.566, 2.713, 5.5], [-3.132, 5.426, 5.5], [-10.962, -0.904, 7.176], [-12.529, 1.808, 7.176], [-7.83, -0.904, 7.176], [-9.396, 1.808, 7.176], [-9.396, -3.617, 7.176], [-6.264, 1.808, 7.176], [-7.83, 4.521, 7.176], [-3.132, 1.808, 7.176], [-4.698, 4.521, 7.176], [-4.698, -0.904, 7.176], [-12.529, -3.617, 7.176], [-1.566, 4.521, 7.176], [-3.132, 7.234, 7.176], [-9.398, -1.808, 7.176], [-10.964, 0.905, 7.176], [-6.265, -1.808, 7.176], [-7.831, 0.905, 7.176], [-9.398, 3.617, 7.176], [-4.699, 0.905, 7.176], [-6.265, 3.617, 7.176], [-1.567, 0.905, 7.176], [-3.133, 3.617, 7.176], [-4.699, 6.33, 7.176], [-10.964, -4.521, 7.176], [-12.53, -1.808, 7.176], [-1.567, 6.33, 7.176], [-10.963, -2.713, 8.914], [-12.529, 0.0, 8.914], [-7.831, -2.713, 8.914], [-9.397, 0.0, 8.914], [-10.963, 2.713, 8.914], [-6.265, 0.0, 8.914], [-7.831, 2.713, 8.914], [-3.132, 0.0, 8.914], [-4.698, 2.713, 8.914], [-6.265, 5.425, 8.914], [0.0, 0.0, 8.914], [-1.566, 2.713, 8.914], [-3.132, 5.425, 8.914], [-10.962, -0.907, 10.654], [-12.527, 1.809, 10.656], [-7.826, -0.906, 10.657], [-9.396, 1.808, 10.655], [-9.396, -3.619, 10.657], [-6.262, 1.806, 10.659], [-7.827, 4.522, 10.658], [-3.132, 1.805, 10.658], [-4.697, 4.522, 10.661], [-4.696, -0.906, 10.663], [-12.527, -3.618, 10.657], [-1.566, 4.521, 10.655], [-3.132, 7.233, 10.661], [-9.395, -1.81, 10.656], [-10.961, 0.906, 10.654], [-6.26, -1.809, 10.661], [-7.827, 0.903, 10.655], [-9.396, 3.617, 10.657], [-4.696, 0.902, 10.661], [-6.262, 3.619, 10.658], [-1.566, 0.902, 10.658], [-3.131, 3.618, 10.659], [-4.697, 6.33, 10.663], [-10.96, -4.521, 10.657], [-12.527, -1.809, 10.655], [-1.567, 6.33, 10.657], [-10.96, -2.712, 12.423], [-12.528, 0.004, 12.41], [-7.829, -2.714, 12.42], [-9.394, -0.002, 12.41], [-10.961, 2.714, 12.424], [-6.261, -0.002, 12.429], [-7.827, 2.716, 12.414], [-3.132, -0.001, 12.437], [-4.697, 2.714, 12.419], [-6.26, 5.427, 12.438], [0.003, 0.002, 12.42], [-1.566, 2.71, 12.415], [-3.131, 5.428, 12.429], [-10.96, -0.892, 14.038], [-12.529, 1.807, 14.068], [-7.839, -0.911, 14.048], [-9.386, 1.803, 14.043], [-9.393, -3.617, 14.082], [-6.263, 1.816, 14.069], [-7.84, 4.517, 14.047], [-3.131, 1.823, 14.037], [-4.688, 4.516, 14.093], [-4.698, -0.904, 14.138], [-12.53, -3.617, 14.071], [-1.551, 4.516, 14.029], [-3.122, 7.238, 14.087], [-9.389, -1.806, 14.065], [-10.959, 0.893, 14.04], [-6.268, -1.812, 14.088], [-7.839, 0.91, 14.028], [-9.389, 3.616, 14.071], [-4.7, 0.91, 14.087], [-6.261, 3.603, 14.038], [-1.549, 0.909, 14.042], [-3.128, 3.612, 14.072], [-4.69, 6.328, 14.139], [-10.959, -4.522, 14.082], [-12.533, -1.803, 14.041], [-1.551, 6.336, 14.046], [-2.873, 0.573, 16.56], [-2.596, 5.315, 16.549], [-6.742, 0.116, 16.524], [-6.526, 4.812, 16.594], [-11.09, -2.45, 16.478], [-10.814, 2.446, 16.506], [-3.388, 3.424, 20.579], [-0.036, 0.55, 20.405], [-7.592, 1.838, 20.604], [-4.277, -1.199, 20.684], [-11.758, -0.145, 20.568], [-8.391, -2.843, 20.378], [-3.884, 1.129, 24.44], [-2.579, 6.102, 24.44], [-8.061, -0.679, 24.44], [-6.756, 4.294, 24.44], [-12.237, -2.488, 24.44], [-10.932, 2.486, 24.44], [-3.232, 3.616, 28.188], [-0.36, 0.451, 28.188], [-7.408, 1.807, 28.188], [-4.537, -1.357, 28.188], [-11.585, -0.001, 28.188], [-8.713, -3.166, 28.188]]}, "structure_relaxed_by_DFT": {"cell_angstrom": [[-1.566, 8.138, 0.0], [-12.529, -5.425, 0.0], [0.0, 0.0, 33.689]], "elements": ["Hf", "Hf", "Hf", "Hf", "Hf", "Hf", "Hf", "Hf", "Hf", "Hf", "Hf", "Hf", "Hf", "B", "B", "B", "B", "B", "B", "B", "B", "B", "B", "B", "B", "B", "B", "B", "B", "B", "B", "B", "B", "B", "B", "B", "B", "B", "B", "Hf", "Hf", "Hf", "Hf", "Hf", "Hf", "Hf", "Hf", "Hf", "Hf", "Hf", "Hf", "Hf", "B", "B", "B", "B", "B", "B", "B", "B", "B", "B", "B", "B", "B", "B", "B", "B", "B", "B", "B", "B", "B", "B", "B", "B", "B", "B", "Hf", "Hf", "Hf", "Hf", "Hf", "Hf", "Hf", "Hf", "Hf", "Hf", "Hf", "Hf", "Hf", "B", "B", "B", "B", "B", "B", "B", "B", "B", "B", "B", "B", "B", "B", "B", "B", "B", "B", "B", "B", "B", "B", "B", "B", "B", "B", "K", "K", "K", "K", "K", "K", "K", "K", "K", "K", "K", "K", "K", "K", "K", "K", "K", "K", "K", "K", "K", "K", "K", "K"], "positions_angstrom": [[-10.963, -2.713, 5.5], [-12.529, 0.0, 5.5], [-7.831, -2.713, 5.5], [-9.397, 0.0, 5.5], [-10.963, 2.713, 5.5], [-6.264, 0.0, 5.5], [-7.831, 2.713, 5.5], [-3.132, 0.0, 5.5], [-4.698, 2.713, 5.5], [-6.264, 5.426, 5.5], [-12.529, -5.425, 5.5], [-1.566, 2.713, 5.5], [-3.132, 5.426, 5.5], [-10.962, -0.904, 7.176], [-12.529, 1.808, 7.176], [-7.83, -0.904, 7.176], [-9.396, 1.808, 7.176], [-9.396, -3.617, 7.176], [-6.264, 1.808, 7.176], [-7.83, 4.521, 7.176], [-3.132, 1.808, 7.176], [-4.698, 4.521, 7.176], [-4.698, -0.904, 7.176], [-12.529, -3.617, 7.176], [-1.566, 4.521, 7.176], [-3.132, 7.234, 7.176], [-9.398, -1.808, 7.176], [-10.964, 0.905, 7.176], [-6.265, -1.808, 7.176], [-7.831, 0.905, 7.176], [-9.398, 3.617, 7.176], [-4.699, 0.905, 7.176], [-6.265, 3.617, 7.176], [-1.567, 0.905, 7.176], [-3.133, 3.617, 7.176], [-4.699, 6.33, 7.176], [-10.964, -4.521, 7.176], [-12.53, -1.808, 7.176], [-1.567, 6.33, 7.176], [-10.963, -2.713, 8.914], [-12.529, 0.0, 8.914], [-7.831, -2.713, 8.914], [-9.397, 0.0, 8.914], [-10.963, 2.713, 8.914], [-6.265, 0.0, 8.914], [-7.831, 2.713, 8.914], [-3.132, 0.0, 8.914], [-4.698, 2.713, 8.914], [-6.265, 5.425, 8.914], [0.0, 0.0, 8.914], [-1.566, 2.713, 8.914], [-3.132, 5.425, 8.914], [-10.964, -0.905, 10.653], [-12.53, 1.81, 10.656], [-7.829, -0.904, 10.656], [-9.398, 1.81, 10.653], [-9.398, -3.617, 10.655], [-6.264, 1.808, 10.657], [-7.83, 4.524, 10.657], [-3.134, 1.807, 10.657], [-4.7, 4.524, 10.659], [-4.698, -0.905, 10.661], [-12.529, -3.618, 10.656], [-1.568, 4.522, 10.653], [-3.134, 7.234, 10.659], [-9.396, -1.81, 10.655], [-10.963, 0.905, 10.653], [-6.263, -1.809, 10.66], [-7.829, 0.903, 10.653], [-9.397, 3.618, 10.656], [-4.697, 0.902, 10.659], [-6.264, 3.619, 10.657], [-1.568, 0.902, 10.657], [-3.133, 3.618, 10.656], [-4.699, 6.33, 10.661], [-10.963, -4.521, 10.655], [-12.528, -1.81, 10.653], [-1.568, 6.33, 10.656], [-10.963, -2.714, 12.41], [-12.529, 0.003, 12.398], [-7.833, -2.713, 12.41], [-9.397, -0.002, 12.399], [-10.964, 2.714, 12.411], [-6.264, -0.001, 12.414], [-7.83, 2.715, 12.399], [-3.134, -0.003, 12.426], [-4.698, 2.713, 12.404], [-6.263, 5.429, 12.426], [0.001, 0.001, 12.41], [-1.567, 2.71, 12.398], [-3.134, 5.427, 12.414], [-10.963, -0.897, 14.037], [-12.529, 1.805, 14.06], [-7.839, -0.908, 14.043], [-9.391, 1.805, 14.042], [-9.397, -3.617, 14.084], [-6.267, 1.814, 14.056], [-7.84, 4.515, 14.032], [-3.131, 1.819, 14.03], [-4.692, 4.515, 14.084], [-4.704, -0.902, 14.131], [-12.532, -3.615, 14.066], [-1.557, 4.516, 14.022], [-3.124, 7.233, 14.078], [-9.398, -1.805, 14.06], [-10.964, 0.898, 14.037], [-6.273, -1.807, 14.079], [-7.84, 0.909, 14.023], [-9.394, 3.615, 14.068], [-4.705, 0.911, 14.082], [-6.265, 3.607, 14.03], [-1.557, 0.911, 14.032], [-3.13, 3.611, 14.055], [-4.693, 6.327, 14.131], [-10.964, -4.521, 14.083], [-12.536, -1.805, 14.04], [-1.558, 6.333, 14.043], [-2.865, 0.542, 16.561], [-2.645, 5.269, 16.541], [-6.743, 0.151, 16.538], [-6.557, 4.854, 16.574], [-11.091, -2.443, 16.511], [-10.849, 2.433, 16.52], [-3.36, 3.469, 20.618], [-0.103, 0.567, 20.488], [-7.54, 1.8, 20.656], [-4.295, -1.24, 20.734], [-11.722, -0.085, 20.622], [-8.447, -2.938, 20.48], [-3.88, 1.135, 24.457], [-2.575, 6.109, 24.457], [-8.057, -0.673, 24.457], [-6.752, 4.3, 24.457], [-12.233, -2.482, 24.457], [-10.928, 2.492, 24.457], [-3.228, 3.622, 28.206], [-0.357, 0.457, 28.206], [-7.404, 1.814, 28.206], [-4.533, -1.351, 28.206], [-11.581, 0.005, 28.206], [-8.71, -3.16, 28.206]]}, "work_of_adhesion_is_capped": "The calculated work to part is larger than the metal's own work of cohesion, so the work of adhesion is the latter. The work to part is the interface's, and a margin of under about 0.1 J/m² doesn't settle which would break first.", "notes_on_the_results": {"warnings": ["The first layer's atoms have moved sideways against one another by 0.8 Å in rms, so that layer has turned or rearranged under the rest of the film, and the results are for that structure. In PET-MAD this placing takes 1.50 J/m² to part, against a median of 1.50 for all 16."]}, "run_times": ["search of a film's placings with PET-MAD (141 atoms): 94 s on 16 vCPUs (AMD EPYC).", "r²SCAN+rVV10 relaxation of a slab, 5 runs (24 to 141 atoms): 47 to 410 s each on 16 vCPUs (Intel Xeon)."]}